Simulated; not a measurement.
{"formula": "Mn2O(PO4)", "space_group": "Pnnm", "property": "effective masses", "method": {"name": "r²SCAN+U without spin–orbit coupling or phonons, as the bare bands' conductivity masses, averaged over each edge's carriers at 300 K", "program": "The DFT code and BoltzTraP2 26.3.1"}, "notes": ["A carrier's mass is the harmonic mean over directions.", "The distance to the next band is the least at one k-point, among the states within 0.1 eV of the edge.", "The moments are held in their order, which a real crystal may have lost at 300 K. Another order, even of nearly the same energy, can halve or double a heavy mass.", "Values are capped at 50 mₑ. A heavier mass is only rough, and the interpolation's noise can make it far too light.", "These masses can depend strongly on the U, and with the same U two codes differed by a quarter in one of our tests. Real carriers in such a crystal may hop as small polarons, which are left out.", "Coordinates of k are in the reciprocal axes of the conventional cell.", "The remaining notes are on the crystal's structure and ground state.", "In our tests on oxides, the gap in r²SCAN with a U missed measured ones by 0.5 eV on average, and was about as often too wide as too narrow.", "r²SCAN+U can choose the wrong magnetic order, or give one to a crystal that really has none."], "caution": "Some of these results are doubtful; see the notes after them.", "structure": {"cell": {"a": 8.427, "b": 8.463, "c": 5.886}, "sites": [["Mn", "4e", 0, 0, 0.2374], ["Mn", "4g", 0.3525, 0.1302, 0], ["P", "4g", 0.2714, 0.755, 0], ["O", "4g", 0.1192, 0.0818, 0], ["O", "4g", 0.3686, 0.593, 0], ["O", "4g", 0.3988, 0.8845, 0], ["O", "8h", 0.1679, 0.7669, 0.2124]], "relaxed_in": "r²SCAN+U (U = 1.7 eV on Mn)", "starting_structure": "a calculated one from the Alexandria database"}, "values": {"electron_mass_mₑ": 4.6, "electron_masses_by_direction_mₑ": {"along c": 2.6, "along a": 4.3, "along b": 35}, "electron_density_of_states_mass_mₑ": 4.2, "effective_density_of_conduction_states_at_300_K_per_cm3": 2.1e+20, "conduction_bottom_at": "zone-boundary point k = (0, 0, 0.5)", "distance_to_the_next_conduction_band_of_its_spin_eV": 0.07, "hole_mass_mₑ": 2.9, "hole_masses_by_direction_mₑ": {"along a": 1.2, "along c": 4.9, "along b": "over 50"}, "hole_density_of_states_mass_mₑ": 4.9, "effective_density_of_valence_states_at_300_K_per_cm3": 2.8e+20, "valence_top_at": "zone-boundary point k = (0, 0.5, 0.5)", "distance_to_the_next_valence_band_of_its_spin_eV": 0.44}, "ground_state": {"method": "r²SCAN+U", "program": "dft", "energy_above_hull_meV_per_atom": 6, "magnetic_order": "antiferromagnetic", "kind_of_order_is_decided_in_this_method": false}, "notes_on_the_results": {"notes": ["The valence band comes within 0.02 eV of its top at the zone-boundary point k = (0, 0, 0.5) too.", "Holes, whose edge lies at the zone-boundary point k = (0, 0.5, 0.5): 1.22 mₑ along a, 4.89 along c and 930 along b, with a harmonic mean of 2.93. Their band comes within 0.02 eV of that edge at the zone-boundary point k = (0, 0, 0.5), where the gap counts as direct. Their density-of-states mass, with all bands and valleys, is 4.94 mₑ. At the edge's own wavevector, the next band of its spin lies 0.61 eV lower. Among the states within 0.1 eV of the edge, that vertical distance falls to about 0.44 eV.", "The gap of these bands, 0.85 eV, is well under HSE06's, 1.78, but HSE06 can overstate the gaps of such compounds, so either may be the nearer.", "The remaining notes are on the crystal's structure and ground state.", "In its magnetic order, a distortion shifts atoms by up to 0.04 Å, which is averaged out in the structure that is given."], "on_the_method": {"known_error": "We have no test on magnets or on bands as narrow as its electrons', whose masses depend strongly on the functional and the U, and whose real carriers often hop as small polarons."}}, "run_times": {"this_property": ["r²SCAN+U single point with band energies, 5 runs (32 atoms, 120 k-points, spin-polarised): from 81 s (bands at 46 k-points) to 18 min (bands at 320 k-points) on 16 vCPUs, summing to 31 min.", "BoltzTraP2, band interpolation and Boltzmann transport (32 atoms, 8 bands, 548 irreducible k-points): 3 s on 4 vCPUs (AMD EPYC).", "Together these used 8.3 vCPU-hours."]}}